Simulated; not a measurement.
{"material": "amorphous Ti₀.₈La₀.₂O₁.₉ on 4H-SiC", "family": "amorphous insulators on GaN and silicon carbide", "design": {"channel": "4H-SiC", "host": "Ti", "guest": "La", "share": 0.2, "nitrogen": 0}, "what": "one periodic stack of amorphous Ti₀.₈La₀.₂O₁.₉ and 4H-SiC(0001), with two interfaces", "formula": "La6Ti24C120H24O69Si120", "method": "Quenched from the melt with the learned potential PET-MAD, and partly relaxed in r²SCAN with the channel's inner planes held. The barriers use this stack's line-up, HSE06 edges for the channel, and dielectric-dependent PBE0 edges for the vibrating glass. The channel is two mirrored halves, whose backs are capped with hydrogen and face each other across a gap.", "check_against_measurements": {"summary": "Barriers for holes were compared with 18 photoemission values from three groups, mostly of simple oxides on GaN. A change of insulator within one group's values was 0.63 eV off, against 1.03 eV for predicting no change, but among the metal oxides alone it was hardly better than predicting no change. Barriers for electrons failed the same check (1.6 eV off, no better than no change), and oxynitrides, the interface's own dipole and the other properties are unchecked.", "properties": {"barrier for holes": {"bar": "missed, with an error in a change of 0.63 eV, where 0.5 was allowed and predicting no change gives 1.03", "least_change_taken_as_resolved": "0.65 eV"}}, "failed": {"barrier for electrons": "an error in a change of 1.63 eV, against a bar of 0.50 and 1.60 for predicting no change"}}, "known_limit": "Against 12 measured cases on GaN and SiC, ten of this method's conduction edges were within about 0.8 eV, as often high as low. MgO's was about 3 eV too low, and that of an oxide of Al and Ti 1.5 eV too high. So a change in the barrier for electrons between insulators was no better than predicting none.", "caveats": ["By our own rule, a cell is partly crystallised if its cations' strongest Bragg peak is over half a perfect crystal's. Glassy ones have 0.15 to 0.4 of it, and some lie between.", "The hybrid's gaps of these glasses can miss those of real films by about 2 eV either way. Silica's is 9.9 eV against a measured 8.9 (Afanas'ev and Stesmans, 2000), and MgO's barriers on GaN are 2.3 eV for holes and 0.1 for electrons, against a measured 1.2 and 2.8 (Supardan and colleagues, 2019)."], "quench_ps": 13.8, "partly_crystallised": false, "strongest_bragg_peak_of_the_cations": 0.235, "barriers_ev": {"electrons": -0.347, "holes": 2.043}, "r2scan_gap_at_one_k_point_ev": 1.727, "largest_force_left_ev_angstrom": 0.389, "structure_from_learned_potential": {"lattice_angstrom": [[9.228, 5.328, 0.0], [-9.228, 5.328, 0.0], [0.0, 0.0, 42.521]], "sites_fractional": [["Si", 0.9974, 0.5033, 0.644], ["Si", 0.1603, 0.8327, 0.6462], ["Si", 0.9953, 0.0009, 0.6455], ["Si", 0.1671, 0.3386, 0.6451], ["Si", 0.3315, 0.6657, 0.646], ["Si", 0.3314, 0.1675, 0.6439], ["Si", 0.5009, 0.5039, 0.6416], ["Si", 0.6688, 0.8362, 0.6462], ["Si", 0.4973, 0.0002, 0.6469], ["Si", 0.663, 0.3343, 0.6439], ["Si", 0.8316, 0.6666, 0.6432], ["Si", 0.8356, 0.1748, 0.6456], ["C", 0.1661, 0.6693, 0.6307], ["C", 0.3297, 0.9989, 0.631], ["C", 0.1639, 0.1679, 0.6312], ["C", 0.3326, 0.5024, 0.6291], ["C", 0.4995, 0.8337, 0.6319], ["C", 0.4973, 0.3334, 0.6285], ["C", 0.6678, 0.6712, 0.6292], ["C", 0.832, 0.0047, 0.6307], ["C", 0.6648, 0.1672, 0.631], ["C", 0.8303, 0.4995, 0.629], ["C", 0.9981, 0.8358, 0.6299], ["C", 0.0009, 0.3381, 0.6297], ["Si", 0.1669, 0.6674, 0.5858], ["Si", 0.3325, 0.9994, 0.586], ["Si", 0.1659, 0.1667, 0.5858], ["Si", 0.3328, 0.5005, 0.5851], ["Si", 0.5, 0.8334, 0.5864], ["Si", 0.4995, 0.3329, 0.5847], ["Si", 0.6671, 0.6681, 0.585], ["Si", 0.8329, 0.0009, 0.5859], ["Si", 0.6662, 0.1663, 0.586], ["Si", 0.8327, 0.4995, 0.5849], ["Si", 0.0, 0.8341, 0.5855], ["Si", 0.0002, 0.3341, 0.5854], ["C", 0.1667, 0.5, 0.5706], ["C", 0.3333, 0.8333, 0.5706], ["C", 0.1667, 1.0, 0.5706], ["C", 0.3333, 0.3333, 0.5706], ["C", 0.5, 0.6667, 0.5706], ["C", 0.5, 0.1667, 0.5706], ["C", 0.6667, 0.5, 0.5706], ["C", 0.8333, 0.8333, 0.5706], ["C", 0.6667, 1.0, 0.5706], ["C", 0.8333, 0.3333, 0.5706], ["C", 0.0, 0.6667, 0.5706], ["C", 0.0, 0.1667, 0.5706], ["Si", 0.1667, 0.5, 0.5261], ["Si", 0.3333, 0.8333, 0.5261], ["Si", 0.1667, 1.0, 0.5261], ["Si", 0.3333, 0.3333, 0.5261], ["Si", 0.5, 0.6667, 0.5261], ["Si", 0.5, 0.1667, 0.5261], ["Si", 0.6667, 0.5, 0.5261], ["Si", 0.8333, 0.8333, 0.5261], ["Si", 0.6667, 1.0, 0.5261], ["Si", 0.8333, 0.3333, 0.5261], ["Si", 0.0, 0.6667, 0.5261], ["Si", 0.0, 0.1667, 0.5261], ["C", 0.1667, 0.6667, 0.5112], ["C", 0.3333, 0.0, 0.5112], ["C", 0.1667, 0.1667, 0.5112], ["C", 0.3333, 0.5, 0.5112], ["C", 0.5, 0.8333, 0.5112], ["C", 0.5, 0.3333, 0.5112], ["C", 0.6667, 0.6667, 0.5112], ["C", 0.8333, 0.0, 0.5112], ["C", 0.6667, 0.1667, 0.5112], ["C", 0.8333, 0.5, 0.5112], ["C", 0.0, 0.8333, 0.5112], ["C", 0.0, 0.3333, 0.5112], ["Si", 0.1667, 0.6667, 0.4668], ["Si", 0.3333, 0.0, 0.4668], ["Si", 0.1667, 0.1667, 0.4668], ["Si", 0.3333, 0.5, 0.4668], ["Si", 0.5, 0.8333, 0.4668], ["Si", 0.5, 0.3333, 0.4668], ["Si", 0.6667, 0.6667, 0.4668], ["Si", 0.8333, 0.0, 0.4668], ["Si", 0.6667, 0.1667, 0.4668], ["Si", 0.8333, 0.5, 0.4668], ["Si", 0.0, 0.8333, 0.4668], ["Si", 0.0, 0.3333, 0.4668], ["C", 1.0, 0.5, 0.4522], ["C", 0.1667, 0.8333, 0.4522], ["C", 0.0, 0.0, 0.4522], ["C", 0.1667, 0.3333, 0.4522], ["C", 0.3333, 0.6667, 0.4522], ["C", 0.3333, 0.1667, 0.4522], ["C", 0.5, 0.5, 0.4522], ["C", 0.6667, 0.8333, 0.4522], ["C", 0.5, 1.0, 0.4522], ["C", 0.6667, 0.3333, 0.4522], ["C", 0.8333, 0.6667, 0.4522], ["C", 0.8333, 0.1667, 0.4522], ["Si", 1.0, 0.5, 0.4076], ["Si", 0.1667, 0.8333, 0.4076], ["Si", 0.0, 0.0, 0.4076], ["Si", 0.1667, 0.3333, 0.4076], ["Si", 0.3333, 0.6667, 0.4076], ["Si", 0.3333, 0.1667, 0.4076], ["Si", 0.5, 0.5, 0.4076], ["Si", 0.6667, 0.8333, 0.4076], ["Si", 0.5, 1.0, 0.4076], ["Si", 0.6667, 0.3333, 0.4076], ["Si", 0.8333, 0.6667, 0.4076], ["Si", 0.8333, 0.1667, 0.4076], ["C", 0.1667, 0.6667, 0.3928], ["C", 0.3333, 0.0, 0.3928], ["C", 0.1667, 0.1667, 0.3928], ["C", 0.3333, 0.5, 0.3928], ["C", 0.5, 0.8333, 0.3928], ["C", 0.5, 0.3333, 0.3928], ["C", 0.6667, 0.6667, 0.3928], ["C", 0.8333, 0.0, 0.3928], ["C", 0.6667, 0.1667, 0.3928], ["C", 0.8333, 0.5, 0.3928], ["C", 0.0, 0.8333, 0.3928], ["C", 0.0, 0.3333, 0.3928], ["H", 0.1667, 0.6667, 0.3676], ["H", 0.3333, 0.0, 0.3676], ["H", 0.1667, 0.1667, 0.3676], ["H", 0.3333, 0.5, 0.3676], ["H", 0.5, 0.8333, 0.3676], ["H", 0.5, 0.3333, 0.3676], ["H", 0.6667, 0.6667, 0.3676], ["H", 0.8333, 0.0, 0.3676], ["H", 0.6667, 0.1667, 0.3676], ["H", 0.8333, 0.5, 0.3676], ["H", 0.0, 0.8333, 0.3676], ["H", 0.0, 0.3333, 0.3676], ["Si", 0.0025, 0.5, 0.9989], ["Si", 0.1673, 0.8304, 0.9993], ["Si", 0.0013, 0.9998, 0.9993], ["Si", 0.1651, 0.332, 0.001], ["Si", 0.3337, 0.6659, 0.0003], ["Si", 0.3349, 0.1683, 0.9997], ["Si", 0.5024, 0.4994, 0.0007], ["Si", 0.6683, 0.8314, 0.9996], ["Si", 0.5039, 0.0017, 0.9994], ["Si", 0.6664, 0.3316, 0.9989], ["Si", 0.8317, 0.6641, 0.9992], ["Si", 0.8331, 0.1669, 0.0009], ["C", 0.1665, 0.6652, 0.015], ["C", 0.3341, 0.9994, 0.0133], ["C", 0.1679, 0.1663, 0.0148], ["C", 0.3345, 0.4993, 0.0144], ["C", 0.5015, 0.8336, 0.014], ["C", 0.5018, 0.3327, 0.0149], ["C", 0.6675, 0.6659, 0.0153], ["C", 0.8339, 0.9999, 0.0143], ["C", 0.6672, 0.1674, 0.0151], ["C", 0.8342, 0.4982, 0.0134], ["C", 0.0003, 0.8313, 0.0139], ["C", 0.9993, 0.3338, 0.0153], ["Si", 0.1661, 0.6663, 0.0592], ["Si", 0.3333, 0.9998, 0.0586], ["Si", 0.1669, 0.1665, 0.0591], ["Si", 0.3336, 0.4999, 0.0591], ["Si", 0.5004, 0.8336, 0.0588], ["Si", 0.5005, 0.3332, 0.0592], ["Si", 0.667, 0.6666, 0.0593], ["Si", 0.8334, 0.9999, 0.0589], ["Si", 0.6667, 0.167, 0.0592], ["Si", 0.8335, 0.4996, 0.0585], ["Si", 1.0, 0.8328, 0.0587], ["Si", 0.9996, 0.3337, 0.0594], ["C", 0.1667, 0.5, 0.0739], ["C", 0.3333, 0.8333, 0.0739], ["C", 0.1667, 1.0, 0.0739], ["C", 0.3333, 0.3333, 0.0739], ["C", 0.5, 0.6667, 0.0739], ["C", 0.5, 0.1667, 0.0739], ["C", 0.6667, 0.5, 0.0739], ["C", 0.8333, 0.8333, 0.0739], ["C", 0.6667, 1.0, 0.0739], ["C", 0.8333, 0.3333, 0.0739], ["C", 0.0, 0.6667, 0.0739], ["C", 0.0, 0.1667, 0.0739], ["Si", 0.1667, 0.5, 0.1184], ["Si", 0.3333, 0.8333, 0.1184], ["Si", 0.1667, 1.0, 0.1184], ["Si", 0.3333, 0.3333, 0.1184], ["Si", 0.5, 0.6667, 0.1184], ["Si", 0.5, 0.1667, 0.1184], ["Si", 0.6667, 0.5, 0.1184], ["Si", 0.8333, 0.8333, 0.1184], ["Si", 0.6667, 1.0, 0.1184], ["Si", 0.8333, 0.3333, 0.1184], ["Si", 0.0, 0.6667, 0.1184], ["Si", 0.0, 0.1667, 0.1184], ["C", 0.1667, 0.6667, 0.1333], ["C", 0.3333, 0.0, 0.1333], ["C", 0.1667, 0.1667, 0.1333], ["C", 0.3333, 0.5, 0.1333], ["C", 0.5, 0.8333, 0.1333], ["C", 0.5, 0.3333, 0.1333], ["C", 0.6667, 0.6667, 0.1333], ["C", 0.8333, 0.0, 0.1333], ["C", 0.6667, 0.1667, 0.1333], ["C", 0.8333, 0.5, 0.1333], ["C", 0.0, 0.8333, 0.1333], ["C", 0.0, 0.3333, 0.1333], ["Si", 0.1667, 0.6667, 0.1777], ["Si", 0.3333, 0.0, 0.1777], ["Si", 0.1667, 0.1667, 0.1777], ["Si", 0.3333, 0.5, 0.1777], ["Si", 0.5, 0.8333, 0.1777], ["Si", 0.5, 0.3333, 0.1777], ["Si", 0.6667, 0.6667, 0.1777], ["Si", 0.8333, 0.0, 0.1777], ["Si", 0.6667, 0.1667, 0.1777], ["Si", 0.8333, 0.5, 0.1777], ["Si", 0.0, 0.8333, 0.1777], ["Si", 0.0, 0.3333, 0.1777], ["C", 1.0, 0.5, 0.1923], ["C", 0.1667, 0.8333, 0.1923], ["C", 0.0, 0.0, 0.1923], ["C", 0.1667, 0.3333, 0.1923], ["C", 0.3333, 0.6667, 0.1923], ["C", 0.3333, 0.1667, 0.1923], ["C", 0.5, 0.5, 0.1923], ["C", 0.6667, 0.8333, 0.1923], ["C", 0.5, 1.0, 0.1923], ["C", 0.6667, 0.3333, 0.1923], ["C", 0.8333, 0.6667, 0.1923], ["C", 0.8333, 0.1667, 0.1923], ["Si", 1.0, 0.5, 0.2369], ["Si", 0.1667, 0.8333, 0.2369], ["Si", 0.0, 0.0, 0.2369], ["Si", 0.1667, 0.3333, 0.2369], ["Si", 0.3333, 0.6667, 0.2369], ["Si", 0.3333, 0.1667, 0.2369], ["Si", 0.5, 0.5, 0.2369], ["Si", 0.6667, 0.8333, 0.2369], ["Si", 0.5, 1.0, 0.2369], ["Si", 0.6667, 0.3333, 0.2369], ["Si", 0.8333, 0.6667, 0.2369], ["Si", 0.8333, 0.1667, 0.2369], ["C", 0.1667, 0.6667, 0.2517], ["C", 0.3333, 0.0, 0.2517], ["C", 0.1667, 0.1667, 0.2517], ["C", 0.3333, 0.5, 0.2517], ["C", 0.5, 0.8333, 0.2517], ["C", 0.5, 0.3333, 0.2517], ["C", 0.6667, 0.6667, 0.2517], ["C", 0.8333, 0.0, 0.2517], ["C", 0.6667, 0.1667, 0.2517], ["C", 0.8333, 0.5, 0.2517], ["C", 0.0, 0.8333, 0.2517], ["C", 0.0, 0.3333, 0.2517], ["H", 0.1667, 0.6667, 0.2769], ["H", 0.3333, 0.0, 0.2769], ["H", 0.1667, 0.1667, 0.2769], ["H", 0.3333, 0.5, 0.2769], ["H", 0.5, 0.8333, 0.2769], ["H", 0.5, 0.3333, 0.2769], ["H", 0.6667, 0.6667, 0.2769], ["H", 0.8333, 0.0, 0.2769], ["H", 0.6667, 0.1667, 0.2769], ["H", 0.8333, 0.5, 0.2769], ["H", 0.0, 0.8333, 0.2769], ["H", 0.0, 0.3333, 0.2769], ["O", 0.341, 0.339, 0.9096], ["O", 0.8182, 0.6549, 0.9608], ["O", 0.5123, 0.496, 0.9619], ["O", 0.9259, 0.8757, 0.7988], ["O", 0.1509, 0.1384, 0.8115], ["O", 0.5645, 0.7055, 0.9007], ["O", 0.3215, 0.6658, 0.9622], ["O", 0.3627, 0.06, 0.8273], ["O", 0.9252, 0.2121, 0.8034], ["Ti", 0.4907, 0.3451, 0.7005], ["O", 0.986, 0.51, 0.6828], ["O", 0.4212, 0.4231, 0.7928], ["O", 0.6114, 0.1445, 0.8461], ["O", 0.2215, 0.0616, 0.7565], ["Ti", 0.1179, 0.3133, 0.8059], ["Ti", 0.8617, 0.4933, 0.8231], ["Ti", 0.0023, 0.3101, 0.9358], ["O", 0.0143, 0.5034, 0.9592], ["O", 0.0373, 0.2092, 0.9064], ["O", 0.1493, 0.4862, 0.9084], ["O", 0.2701, 0.1011, 0.8783], ["O", 0.1431, 0.3277, 0.9631], ["O", 0.6725, 0.8179, 0.9613], ["O", 0.0858, 0.8329, 0.8441], ["O", 0.8309, 0.1798, 0.9619], ["Ti", 0.8766, 0.8055, 0.8383], ["O", 0.6469, 0.3381, 0.6826], ["O", 0.3302, 0.806, 0.7934], ["Ti", 0.2168, 0.3786, 0.8876], ["O", 0.3787, 0.4102, 0.7288], ["O", 0.9787, 0.9932, 0.6843], ["O", 0.833, 0.288, 0.9111], ["O", 0.5385, 0.2138, 0.9072], ["O", 0.3743, 0.5256, 0.8618], ["La", 0.4953, 0.6828, 0.7947], ["O", 0.6234, 0.5091, 0.9087], ["O", 0.9241, 0.4253, 0.8544], ["O", 0.8279, 0.6074, 0.8498], ["Ti", 0.5548, 0.5586, 0.869], ["Ti", 0.5098, 0.8354, 0.8887], ["O", 0.7141, 0.3746, 0.7959], ["Ti", 0.9176, 0.356, 0.7133], ["O", 0.3395, 0.636, 0.7495], ["O", 0.5085, 0.5036, 0.6799], ["O", 0.1695, 0.8174, 0.9603], ["O", 0.1154, 0.3075, 0.8508], ["La", 0.1837, 0.6755, 0.8515], ["O", 0.9092, 0.0419, 0.7472], ["O", 0.0076, 0.0007, 0.9617], ["O", 0.8341, 0.4687, 0.7334], ["Ti", 0.3445, 0.2942, 0.7635], ["O", 0.1271, 0.724, 0.7413], ["O", 0.913, 0.7964, 0.733], ["O", 0.8423, 0.7753, 0.907], ["O", 0.0879, 0.4443, 0.7347], ["Ti", 0.5033, 0.0002, 0.8149], ["O", 0.6885, 0.8384, 0.6848], ["Ti", 0.6883, 0.3076, 0.7574], ["O", 0.5312, 0.3737, 0.8547], ["O", 0.8545, 0.2058, 0.6837], ["Ti", 0.1912, 0.677, 0.9352], ["O", 0.1742, 0.3568, 0.6832], ["O", 0.6569, 0.3223, 0.9596], ["O", 0.1514, 0.2568, 0.7651], ["O", 0.7895, 0.2167, 0.7443], ["Ti", 0.1886, 0.6436, 0.7721], ["La", 0.844, 0.5134, 0.9053], ["O", 0.141, 0.8224, 0.6852], ["Ti", 0.2686, 0.5017, 0.7142], ["O", 0.3374, 0.784, 0.9049], ["La", 0.0798, 0.9438, 0.9187], ["Ti", 0.4764, 0.1931, 0.8636], ["Ti", 0.6945, 0.6955, 0.9336], ["Ti", 0.6545, 0.1528, 0.9322], ["O", 0.6657, 0.9641, 0.8102], ["O", 0.5072, 0.2719, 0.7417], ["O", 0.5273, 0.0213, 0.961], ["Ti", 0.9654, 0.6754, 0.7127], ["O", 0.6467, 0.8677, 0.7524], ["O", 0.0728, 0.6998, 0.9042], ["O", 0.3462, 0.1846, 0.961], ["O", 0.6608, 0.7063, 0.8401], ["O", 0.4849, 0.9965, 0.6849], ["La", 0.8556, 0.1622, 0.8603], ["Ti", 0.474, 0.3361, 0.9348], ["O", 0.8401, 0.6629, 0.6813], ["O", 0.6471, 0.0158, 0.9016], ["Ti", 0.8381, 0.9009, 0.714], ["O", 0.3235, 0.6488, 0.6847], ["O", 0.4488, 0.8318, 0.8477], ["Ti", 0.176, 0.027, 0.8416], ["O", 0.9657, 0.9773, 0.859], ["O", 0.209, 0.5158, 0.804], ["La", 0.3381, 0.9519, 0.7253], ["O", 0.0265, 0.6057, 0.8022], ["Ti", 0.738, 0.0392, 0.7701], ["O", 0.3442, 0.1791, 0.6834], ["O", 0.5652, 0.0828, 0.775], ["Ti", 0.0556, 0.039, 0.7725]]}, "structure_after_r2scan": {"lattice_angstrom": [[9.228, 5.328, 0.0], [-9.228, 5.328, 0.0], [0.0, 0.0, 42.521]], "sites_fractional": [["Si", 0.9977, 0.5029, 0.6451], ["Si", 0.1649, 0.8338, 0.6445], ["Si", 0.9993, 0.0031, 0.6439], ["Si", 0.1665, 0.3373, 0.6441], ["Si", 0.3328, 0.6645, 0.6465], ["Si", 0.3328, 0.1687, 0.6434], ["Si", 0.5003, 0.5026, 0.6429], ["Si", 0.6694, 0.8359, 0.6458], ["Si", 0.4991, 0.9998, 0.6471], ["Si", 0.6633, 0.3347, 0.6441], ["Si", 0.8332, 0.6704, 0.6447], ["Si", 0.8351, 0.1743, 0.6452], ["C", 0.1672, 0.6678, 0.6308], ["C", 0.3325, 0.0004, 0.6308], ["C", 0.1657, 0.169, 0.6301], ["C", 0.3335, 0.502, 0.6294], ["C", 0.5, 0.833, 0.6318], ["C", 0.4986, 0.3348, 0.6284], ["C", 0.6678, 0.6698, 0.6299], ["C", 0.833, 0.0047, 0.6305], ["C", 0.665, 0.1675, 0.6308], ["C", 0.8318, 0.5024, 0.6303], ["C", 0.0, 0.836, 0.6296], ["C", 0.0005, 0.3382, 0.6297], ["Si", 0.167, 0.6665, 0.5858], ["Si", 0.3332, 0.9998, 0.5858], ["Si", 0.1663, 0.167, 0.5853], ["Si", 0.3332, 0.5006, 0.5852], ["Si", 0.5, 0.833, 0.5864], ["Si", 0.4997, 0.3334, 0.5847], ["Si", 0.667, 0.6673, 0.5854], ["Si", 0.8329, 0.0009, 0.5857], ["Si", 0.6661, 0.1664, 0.5859], ["Si", 0.833, 0.5004, 0.5855], ["Si", 1.0, 0.8336, 0.5853], ["Si", 0.0, 0.3344, 0.5854], ["C", 0.1667, 0.5, 0.5706], ["C", 0.3333, 0.8333, 0.5706], ["C", 0.1667, 1.0, 0.5706], ["C", 0.3333, 0.3333, 0.5706], ["C", 0.5, 0.6667, 0.5706], ["C", 0.5, 0.1667, 0.5706], ["C", 0.6667, 0.5, 0.5706], ["C", 0.8333, 0.8333, 0.5706], ["C", 0.6667, 1.0, 0.5706], ["C", 0.8333, 0.3333, 0.5706], ["C", 0.0, 0.6667, 0.5706], ["C", 0.0, 0.1667, 0.5706], ["Si", 0.1667, 0.5, 0.5261], ["Si", 0.3333, 0.8333, 0.5261], ["Si", 0.1667, 1.0, 0.5261], ["Si", 0.3333, 0.3333, 0.5261], ["Si", 0.5, 0.6667, 0.5261], ["Si", 0.5, 0.1667, 0.5261], ["Si", 0.6667, 0.5, 0.5261], ["Si", 0.8333, 0.8333, 0.5261], ["Si", 0.6667, 1.0, 0.5261], ["Si", 0.8333, 0.3333, 0.5261], ["Si", 0.0, 0.6667, 0.5261], ["Si", 0.0, 0.1667, 0.5261], ["C", 0.1667, 0.6667, 0.5112], ["C", 0.3333, 0.0, 0.5112], ["C", 0.1667, 0.1667, 0.5112], ["C", 0.3333, 0.5, 0.5112], ["C", 0.5, 0.8333, 0.5112], ["C", 0.5, 0.3333, 0.5112], ["C", 0.6667, 0.6667, 0.5112], ["C", 0.8333, 0.0, 0.5112], ["C", 0.6667, 0.1667, 0.5112], ["C", 0.8333, 0.5, 0.5112], ["C", 0.0, 0.8333, 0.5112], ["C", 0.0, 0.3333, 0.5112], ["Si", 0.1667, 0.6667, 0.4668], ["Si", 0.3333, 0.0, 0.4668], ["Si", 0.1667, 0.1667, 0.4668], ["Si", 0.3333, 0.5, 0.4668], ["Si", 0.5, 0.8333, 0.4668], ["Si", 0.5, 0.3333, 0.4668], ["Si", 0.6667, 0.6667, 0.4668], ["Si", 0.8333, 0.0, 0.4668], ["Si", 0.6667, 0.1667, 0.4668], ["Si", 0.8333, 0.5, 0.4668], ["Si", 0.0, 0.8333, 0.4668], ["Si", 0.0, 0.3333, 0.4668], ["C", 1.0, 0.5, 0.4522], ["C", 0.1667, 0.8333, 0.4522], ["C", 0.0, 0.0, 0.4522], ["C", 0.1667, 0.3333, 0.4522], ["C", 0.3333, 0.6667, 0.4522], ["C", 0.3333, 0.1667, 0.4522], ["C", 0.5, 0.5, 0.4522], ["C", 0.6667, 0.8333, 0.4522], ["C", 0.5, 1.0, 0.4522], ["C", 0.6667, 0.3333, 0.4522], ["C", 0.8333, 0.6667, 0.4522], ["C", 0.8333, 0.1667, 0.4522], ["Si", 1.0, 0.5, 0.4076], ["Si", 0.1667, 0.8333, 0.4076], ["Si", 0.0, 0.0, 0.4076], ["Si", 0.1667, 0.3333, 0.4076], ["Si", 0.3333, 0.6667, 0.4076], ["Si", 0.3333, 0.1667, 0.4076], ["Si", 0.5, 0.5, 0.4076], ["Si", 0.6667, 0.8333, 0.4076], ["Si", 0.5, 1.0, 0.4076], ["Si", 0.6667, 0.3333, 0.4076], ["Si", 0.8333, 0.6667, 0.4076], ["Si", 0.8333, 0.1667, 0.4076], ["C", 0.1667, 0.6667, 0.3928], ["C", 0.3333, 0.0, 0.3928], ["C", 0.1667, 0.1667, 0.3928], ["C", 0.3333, 0.5, 0.3928], ["C", 0.5, 0.8333, 0.3928], ["C", 0.5, 0.3333, 0.3928], ["C", 0.6667, 0.6667, 0.3928], ["C", 0.8333, 0.0, 0.3928], ["C", 0.6667, 0.1667, 0.3928], ["C", 0.8333, 0.5, 0.3928], ["C", 0.0, 0.8333, 0.3928], ["C", 0.0, 0.3333, 0.3928], ["H", 0.1667, 0.6667, 0.3676], ["H", 0.3333, 0.0, 0.3676], ["H", 0.1667, 0.1667, 0.3676], ["H", 0.3333, 0.5, 0.3676], ["H", 0.5, 0.8333, 0.3676], ["H", 0.5, 0.3333, 0.3676], ["H", 0.6667, 0.6667, 0.3676], ["H", 0.8333, 0.0, 0.3676], ["H", 0.6667, 0.1667, 0.3676], ["H", 0.8333, 0.5, 0.3676], ["H", 0.0, 0.8333, 0.3676], ["H", 0.0, 0.3333, 0.3676], ["Si", 0.0009, 0.498, 0.9991], ["Si", 0.1663, 0.8291, 0.9996], ["Si", 0.0002, 0.9983, 0.9993], ["Si", 0.1633, 0.33, 0.0007], ["Si", 0.3328, 0.6646, 0.0003], ["Si", 0.3331, 0.1673, 0.9997], ["Si", 0.5011, 0.4977, 0.0007], ["Si", 0.6669, 0.8296, 0.9995], ["Si", 0.5028, 0.9999, 0.9996], ["Si", 0.665, 0.3303, 0.9988], ["Si", 0.8313, 0.6631, 0.9991], ["Si", 0.8317, 0.165, 0.0008], ["C", 0.1658, 0.6639, 0.0149], ["C", 0.3332, 0.9986, 0.0132], ["C", 0.1667, 0.1651, 0.0147], ["C", 0.3333, 0.4977, 0.0141], ["C", 0.5006, 0.832, 0.014], ["C", 0.5005, 0.3313, 0.0149], ["C", 0.6667, 0.6644, 0.0151], ["C", 0.8327, 0.9982, 0.0141], ["C", 0.6663, 0.1663, 0.015], ["C", 0.8332, 0.4971, 0.0132], ["C", 0.9996, 0.8302, 0.0139], ["C", 0.9982, 0.3322, 0.0152], ["Si", 0.1659, 0.6659, 0.0592], ["Si", 0.3331, 0.9997, 0.0586], ["Si", 0.1667, 0.1663, 0.0591], ["Si", 0.3334, 0.4996, 0.059], ["Si", 0.5002, 0.8332, 0.0588], ["Si", 0.5003, 0.3329, 0.0592], ["Si", 0.6668, 0.6663, 0.0592], ["Si", 0.8331, 0.9995, 0.0588], ["Si", 0.6665, 0.1669, 0.0592], ["Si", 0.8333, 0.4992, 0.0585], ["Si", 0.9998, 0.8325, 0.0586], ["Si", 0.9994, 0.3333, 0.0593], ["C", 0.1667, 0.5, 0.0739], ["C", 0.3333, 0.8333, 0.0739], ["C", 0.1667, 1.0, 0.0739], ["C", 0.3333, 0.3333, 0.0739], ["C", 0.5, 0.6667, 0.0739], ["C", 0.5, 0.1667, 0.0739], ["C", 0.6667, 0.5, 0.0739], ["C", 0.8333, 0.8333, 0.0739], ["C", 0.6667, 1.0, 0.0739], ["C", 0.8333, 0.3333, 0.0739], ["C", 0.0, 0.6667, 0.0739], ["C", 0.0, 0.1667, 0.0739], ["Si", 0.1667, 0.5, 0.1184], ["Si", 0.3333, 0.8333, 0.1184], ["Si", 0.1667, 1.0, 0.1184], ["Si", 0.3333, 0.3333, 0.1184], ["Si", 0.5, 0.6667, 0.1184], ["Si", 0.5, 0.1667, 0.1184], ["Si", 0.6667, 0.5, 0.1184], ["Si", 0.8333, 0.8333, 0.1184], ["Si", 0.6667, 1.0, 0.1184], ["Si", 0.8333, 0.3333, 0.1184], ["Si", 0.0, 0.6667, 0.1184], ["Si", 0.0, 0.1667, 0.1184], ["C", 0.1667, 0.6667, 0.1333], ["C", 0.3333, 0.0, 0.1333], ["C", 0.1667, 0.1667, 0.1333], ["C", 0.3333, 0.5, 0.1333], ["C", 0.5, 0.8333, 0.1333], ["C", 0.5, 0.3333, 0.1333], ["C", 0.6667, 0.6667, 0.1333], ["C", 0.8333, 0.0, 0.1333], ["C", 0.6667, 0.1667, 0.1333], ["C", 0.8333, 0.5, 0.1333], ["C", 0.0, 0.8333, 0.1333], ["C", 0.0, 0.3333, 0.1333], ["Si", 0.1667, 0.6667, 0.1777], ["Si", 0.3333, 0.0, 0.1777], ["Si", 0.1667, 0.1667, 0.1777], ["Si", 0.3333, 0.5, 0.1777], ["Si", 0.5, 0.8333, 0.1777], ["Si", 0.5, 0.3333, 0.1777], ["Si", 0.6667, 0.6667, 0.1777], ["Si", 0.8333, 0.0, 0.1777], ["Si", 0.6667, 0.1667, 0.1777], ["Si", 0.8333, 0.5, 0.1777], ["Si", 0.0, 0.8333, 0.1777], ["Si", 0.0, 0.3333, 0.1777], ["C", 1.0, 0.5, 0.1923], ["C", 0.1667, 0.8333, 0.1923], ["C", 0.0, 0.0, 0.1923], ["C", 0.1667, 0.3333, 0.1923], ["C", 0.3333, 0.6667, 0.1923], ["C", 0.3333, 0.1667, 0.1923], ["C", 0.5, 0.5, 0.1923], ["C", 0.6667, 0.8333, 0.1923], ["C", 0.5, 1.0, 0.1923], ["C", 0.6667, 0.3333, 0.1923], ["C", 0.8333, 0.6667, 0.1923], ["C", 0.8333, 0.1667, 0.1923], ["Si", 1.0, 0.5, 0.2369], ["Si", 0.1667, 0.8333, 0.2369], ["Si", 0.0, 0.0, 0.2369], ["Si", 0.1667, 0.3333, 0.2369], ["Si", 0.3333, 0.6667, 0.2369], ["Si", 0.3333, 0.1667, 0.2369], ["Si", 0.5, 0.5, 0.2369], ["Si", 0.6667, 0.8333, 0.2369], ["Si", 0.5, 1.0, 0.2369], ["Si", 0.6667, 0.3333, 0.2369], ["Si", 0.8333, 0.6667, 0.2369], ["Si", 0.8333, 0.1667, 0.2369], ["C", 0.1667, 0.6667, 0.2517], ["C", 0.3333, 0.0, 0.2517], ["C", 0.1667, 0.1667, 0.2517], ["C", 0.3333, 0.5, 0.2517], ["C", 0.5, 0.8333, 0.2517], ["C", 0.5, 0.3333, 0.2517], ["C", 0.6667, 0.6667, 0.2517], ["C", 0.8333, 0.0, 0.2517], ["C", 0.6667, 0.1667, 0.2517], ["C", 0.8333, 0.5, 0.2517], ["C", 0.0, 0.8333, 0.2517], ["C", 0.0, 0.3333, 0.2517], ["H", 0.1667, 0.6667, 0.2769], ["H", 0.3333, 0.0, 0.2769], ["H", 0.1667, 0.1667, 0.2769], ["H", 0.3333, 0.5, 0.2769], ["H", 0.5, 0.8333, 0.2769], ["H", 0.5, 0.3333, 0.2769], ["H", 0.6667, 0.6667, 0.2769], ["H", 0.8333, 0.0, 0.2769], ["H", 0.6667, 0.1667, 0.2769], ["H", 0.8333, 0.5, 0.2769], ["H", 0.0, 0.8333, 0.2769], ["H", 0.0, 0.3333, 0.2769], ["O", 0.3511, 0.3513, 0.9068], ["O", 0.8196, 0.655, 0.9605], ["O", 0.5128, 0.4929, 0.9618], ["O", 0.8962, 0.8255, 0.7988], ["O", 0.131, 0.0818, 0.8075], ["O", 0.5478, 0.6875, 0.9024], ["O", 0.3202, 0.6629, 0.962], ["O", 0.3564, 0.0344, 0.831], ["O", 0.9233, 0.1808, 0.8019], ["Ti", 0.4885, 0.3362, 0.7015], ["O", 0.9865, 0.5109, 0.6843], ["O", 0.3584, 0.3555, 0.7937], ["O", 0.6127, 0.1414, 0.848], ["O", 0.2225, 0.0266, 0.7558], ["Ti", 0.118, 0.269, 0.8028], ["Ti", 0.8591, 0.469, 0.8238], ["Ti", 0.0022, 0.3052, 0.9347], ["O", 0.0124, 0.4996, 0.9591], ["O", 0.0341, 0.1989, 0.9055], ["O", 0.1411, 0.4738, 0.907], ["O", 0.2613, 0.0881, 0.8797], ["O", 0.1408, 0.3236, 0.9627], ["O", 0.6695, 0.8149, 0.9612], ["O", 0.078, 0.812, 0.844], ["O", 0.8285, 0.1768, 0.9618], ["Ti", 0.8616, 0.7765, 0.8388], ["O", 0.6467, 0.339, 0.6825], ["O", 0.3142, 0.7567, 0.7951], ["Ti", 0.2071, 0.3607, 0.8855], ["O", 0.3589, 0.381, 0.7293], ["O", 0.9921, 0.9977, 0.6829], ["O", 0.8304, 0.2799, 0.9109], ["O", 0.5352, 0.2077, 0.9079], ["O", 0.3548, 0.5204, 0.8594], ["La", 0.4657, 0.6417, 0.7979], ["O", 0.6236, 0.5018, 0.9091], ["O", 0.9344, 0.4045, 0.8529], ["O", 0.8275, 0.5833, 0.8506], ["Ti", 0.5279, 0.5345, 0.8717], ["Ti", 0.5037, 0.8256, 0.891], ["O", 0.71, 0.3539, 0.7971], ["Ti", 0.9089, 0.3379, 0.7154], ["O", 0.3379, 0.6187, 0.7483], ["O", 0.5012, 0.4981, 0.6815], ["O", 0.167, 0.8136, 0.9604], ["O", 0.1219, 0.2663, 0.8483], ["La", 0.1832, 0.6653, 0.8532], ["O", 0.8692, 0.9752, 0.7462], ["O", 0.0056, 0.9987, 0.9617], ["O", 0.8213, 0.4315, 0.7354], ["Ti", 0.3163, 0.2409, 0.761], ["O", 0.1385, 0.7005, 0.7397], ["O", 0.9613, 0.8083, 0.7345], ["O", 0.8331, 0.7727, 0.9066], ["O", 0.0855, 0.4218, 0.7354], ["Ti", 0.5118, 0.9956, 0.8196], ["O", 0.6922, 0.8363, 0.6845], ["Ti", 0.6763, 0.2775, 0.759], ["O", 0.5112, 0.3566, 0.8549], ["O", 0.8499, 0.2027, 0.6833], ["Ti", 0.1849, 0.6697, 0.9363], ["O", 0.1689, 0.3495, 0.6823], ["O", 0.6534, 0.3206, 0.9593], ["O", 0.1185, 0.1911, 0.7604], ["O", 0.7799, 0.1844, 0.7446], ["Ti", 0.1681, 0.6007, 0.7735], ["La", 0.84, 0.5021, 0.9062], ["O", 0.1509, 0.8189, 0.6836], ["Ti", 0.2675, 0.4837, 0.7136], ["O", 0.3291, 0.7771, 0.9053], ["La", 0.0727, 0.9309, 0.9197], ["Ti", 0.4626, 0.1787, 0.8653], ["Ti", 0.6905, 0.6901, 0.9342], ["Ti", 0.6537, 0.1454, 0.9325], ["O", 0.6711, 0.9575, 0.8141], ["O", 0.5076, 0.266, 0.7424], ["O", 0.5238, 0.0164, 0.9611], ["Ti", 0.0091, 0.6907, 0.7098], ["O", 0.5931, 0.8498, 0.7572], ["O", 0.0667, 0.6914, 0.9048], ["O", 0.3432, 0.1849, 0.9607], ["O", 0.6432, 0.671, 0.8422], ["O", 0.4925, 0.9918, 0.685], ["La", 0.8565, 0.1422, 0.8584], ["Ti", 0.4748, 0.3322, 0.9351], ["O", 0.8473, 0.6887, 0.6838], ["O", 0.6433, 0.0061, 0.9028], ["Ti", 0.8525, 0.8715, 0.7082], ["O", 0.3264, 0.6476, 0.6856], ["O", 0.4488, 0.8252, 0.8497], ["Ti", 0.1616, 0.0042, 0.8426], ["O", 0.9564, 0.9558, 0.8577], ["O", 0.1927, 0.4712, 0.8008], ["La", 0.3999, 0.876, 0.7307], ["O", 0.0192, 0.5836, 0.8013], ["Ti", 0.7335, 0.0165, 0.7721], ["O", 0.3434, 0.1828, 0.6822], ["O", 0.5585, 0.0666, 0.7778], ["Ti", 0.0393, 0.9782, 0.7675]]}, "definitions": "The barrier for holes is the channel's valence edge less the insulator's, and that for electrons is the insulator's conduction edge less the channel's. By our own rule, the glass's valence edge passes over one filled level for every 20 anions, which in oxides usually puts it 0.2 to 0.7 eV under the highest, and with nitrogen can put it further. Its conduction edge passes over up to as many empty levels that are spread over fewer than ten atoms.", "run_times": ["r²SCAN and HSE06 on the channel's crystal (8 atoms): 8 s on 16 vCPUs (Intel Xeon).", "melt, quench and vibrations of the glass with PET-MAD, 6 runs (116 atoms): 938 to 2,749 s each on 4 vCPUs (AMD EPYC, Intel Xeon).", "r²SCAN relaxation of the glass in the DFT code, 6 runs (116 atoms): 180 to 1,814 s each on 16 vCPUs (AMD EPYC, Intel Xeon).", "levels of the glass in the DFT code, once with HSE06 and twice with dielectric-dependent PBE0, 6 runs (116 atoms): 400 to 1,444 s each on 16 vCPUs (AMD EPYC, Intel Xeon).", "melt and quench of the insulator on the channel with PET-MAD, 10 runs (267 atoms): 861 to 1,700 s each on 16 vCPUs (AMD EPYC, Intel Xeon).", "r²SCAN relaxation of the stack in the DFT code, 10 runs (363 atoms): 180 to 824 s each on 16 vCPUs (AMD EPYC, Intel Xeon)."]}